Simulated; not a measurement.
{"formula": "C7H9NOS", "space_group": "P2_1/c", "property": "refractive index and optical absorption", "method": {"name": "r²SCAN+rVV10 by independent particles, moved to HSE06's gap, without excitons, local fields, phonons or spin–orbit coupling", "program": "dft", "known_error": "In our tests on three crystals of molecules or rare-gas atoms the refractive index was 6 to 9% too high, partly because their relaxed cells are denser than the measured ones."}, "notes": ["Local fields, which are strong in a molecule or a molecular ion, would lower the index most along its bonds, and can halve the birefringence, though they hardly changed a carbonate's.", "The onsets rest on HSE06's gap, which is too narrow in such crystals, and leave out excitons, which lower a real edge and so take back much of that error, or reverse it. In our two tests, that gap lay 0.3 and 0.4 eV above the measured edge of absorption.", "Coordinates of k are in the reciprocal axes of the conventional cell.", "The remaining notes are on the crystal's structure and ground state.", "In a crystal of molecules, the gap in r²SCAN+rVV10 was typically 35 to 45% narrower than by G₀W₀ in our tests."], "structure": {"cell": {"a": 4.948, "b": 25.166, "c": 7.31, "beta": 127.32}, "sites": [["C", "4e", -0.0322, 0.1486, 0.1195], ["C", "4e", 0.0883, 0.6169, 0.0951], ["C", "4e", 0.0543, 0.1521, 0.3391], ["C", "4e", 0.2586, 0.6098, 0.5334], ["C", "4e", 0.3163, 0.5776, 0.2454], ["C", "4e", 0.401, 0.5751, 0.4655], ["C", "4e", 0.4655, 0.5398, 0.1702], ["H", "4e", -0.026, 0.1207, 0.5746], ["H", "4e", 0.0598, 0.7248, 0.7939], ["H", "4e", 0.2279, 0.1827, 0.4558], ["H", "4e", 0.3426, 0.7247, 0.7328], ["H", "4e", 0.3283, 0.6078, 0.7053], ["H", "4e", 0.5492, 0.561, 1.082], ["H", "4e", 0.2775, 0.5103, 0.0495], ["H", "4e", 0.3166, 0.0185, 0.1847], ["H", "4e", 0.5853, 0.5458, 0.5869], ["O", "4e", 0.2874, 0.2384, 0.2096], ["N", "4e", 0.147, 0.7049, 0.7168], ["S", "4e", 0.1817, 0.1918, 0.0493]], "relaxed_in": "r²SCAN+rVV10", "starting_structure": "a measured one from the Crystallography Open Database"}, "values": {"refractive_index_at_long_wavelengths": 1.76, "electronic_permittivity": 3.08, "refractive_index_at_589_nm": 1.8, "refractive_index_at_589_nm_by_polarisation": {"nearly perpendicular to the bc plane": 1.71, "along b": 1.79, "at 5° from c": 1.88}, "birefringence_at_long_wavelengths": 0.154, "birefringence_at_589_nm": 0.17, "abbe_number": 26, "onset_of_direct_absorption_at_1_per_μm_eV": 4.71, "onset_above_band_gap_eV": 0.01, "onset_of_direct_absorption_at_10_per_μm_eV": 4.83, "direct_absorption_at_589_nm_per_μm": 0, "efficiency_of_an_ideal_solar_cell_0.5_μm_thick_by_direct_absorption_percent": 0.0}, "ground_state": {"method": "r²SCAN+rVV10", "program": "dft", "energy_above_hull_meV_per_atom": 191, "magnetic_order": "none"}, "notes_on_the_results": {"notes": ["Every transition is moved up by 0.93 eV, which makes the least direct gap 4.70 eV, as in HSE06. That is also its band gap.", "The transition across r²SCAN+rVV10's least direct gap, at the zone-boundary point k = (0.5, 0, 0), is weak: its Kane energy 2|p|²/m is 0.30 eV, as a mean over polarisations. That is summed over the 2 transitions within about 0.03 eV of the lowest. The first transition at that point whose mean Kane energy is 1 eV or more lies 0.40 eV higher.", "Some polarisation reaches 1 per μm at 4.70 eV, and at 4.85 eV all of them do, a spread of 0.15 eV. The first polarisation lies along b and the last at 57° from c, 90° apart.", "Up to 12 eV, the mean ε₂, smoothed by 0.1 eV, has peaks of 5.5 at 6.1 eV and 1.7 at 8.2 eV.", "The remaining notes are on the crystal's structure and ground state.", "Its volume ends 8% smaller than in the measured structure from which it began. The calculation leaves out thermal and zero-point expansion."]}, "run_times": {"this_property": ["HSE06 single point with band energies (76 atoms, 12 k-points, bands at 7 k-points): 60 s on 32 vCPUs (Intel Xeon).", "r²SCAN+rVV10 single point with independent-particle optics (76 atoms, 28 k-points, 287 bands, k·p interpolation between the k-points): 2.2 min on 16 vCPUs (Intel Xeon).", "r²SCAN+rVV10 single point with independent-particle optics (76 atoms, 28 k-points, 1 k-point for the optics, 113 empty bands): 51 s on 16 vCPUs (Intel Xeon).", "Together these used 82 vCPU-minutes."]}}